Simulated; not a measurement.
{"formula": "Rb3La2YO6", "space_group": "C2/m", "property": "band gap", "method": {"name": "HSE06, without phonons or spin–orbit coupling, but for the values that name the coupling", "program": "dft", "known_error": "In our tests on crystals other than halides to which it gave 4 to 6 eV, HSE06 missed 14 measured band gaps by 0.4 eV on average, nearly always too narrow, and 28 edges of absorption by as much, either way."}, "notes": ["HSE06's band edges were sought on its k-mesh, at points where the ground state's bands lie at or near their edges, and where its own levels pointed to a narrower gap. So a place that symmetry doesn't fix is usually taken from those bands, and is only rough.", "Coordinates of k are in the reciprocal axes of the conventional cell."], "values": {"band_gap_eV": 4.84, "gap_type": "indirect", "valence_top_at": "near k = (0.09, 0, 0.26)", "conduction_bottom_at": "zone-boundary point k = (0, 1, 0)", "least_direct_gap_eV": 4.92, "least_direct_gap_at": "zone-boundary point k = (0, 1, 0)", "band_gap_with_spin_orbit_eV": 4.82}, "structure": {"cell": {"a": 6.324, "b": 10.953, "c": 6.862, "beta": 107.87}, "sites": [["Rb", "2a", 0, 0, 0], ["Rb", "4g", 0, 0.3355, 0], ["La", "4h", 0, 0.1668, 0.5], ["Y", "2d", 0, 0.5, 0.5], ["O", "4i", 0.2418, 0, 0.6802], ["O", "8j", 0.2191, 0.3409, 0.6802]], "relaxed_in": "r²SCAN", "starting_structure": "a calculated one from the Alexandria database"}, "ground_state": {"method": "r²SCAN", "program": "dft", "energy_above_hull_meV_per_atom": 8, "band_gap_eV": 3.86, "magnetic_order": "none"}, "notes_on_the_results": {"notes": ["The gap with spin–orbit coupling is HSE06's, less the 0.02 eV that the coupling takes from the gap in r²SCAN on this structure."]}, "run_times": {"this_property": ["HSE06 single point with band energies (12 atoms, 3×3×3 k-mesh, bands at 6 k-points): 11 s on 16 vCPUs (Intel Xeon).", "r²SCAN+SOC single point with band energies (12 atoms, 45 k-points, with a search for the band edges over many further k-points): 20 s on 16 vCPUs (Intel Xeon).", "Together these used 8.3 vCPU-minutes.", "Of these, the runs added for a study of the band edges with spin–orbit coupling (methods run: r²SCAN+SOC) used 5.3 vCPU-minutes.", "A calculation may also rest on runs that weren't added for it."]}}